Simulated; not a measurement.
{"formula": "BiCo(PO4)2", "space_group": "P-3m1", "property": "magnetic ground state among collinear orders", "method": {"name": "r²SCAN+U (U = 2.3 eV on Co)", "program": "dft", "known_error": "On oxides and halides with a U in our tests, it told rightly whether a magnet has a net moment or is an antiferromagnet in 158 of 184, missed measured ordered moments by 0.3 μB on average, and gave an order to 10 of 11 that really have none. Its competing phases and elements may have used any of our builds. Put on one zero, their energies agreed within 0.13 meV per atom in nine of ten, but about one magnetic run in fifty ended in another state."}, "notes": ["The moments are spins alone, and a site's is that within a sphere whose radius is about 0.4 of its atom's shortest bond.", "A label such as O2 counts that element's sites, in the structure's order.", "The values with spin–orbit coupling rest on a further run, with no atom moved and the spins started along c. All the others leave it out.", "In our tests on oxides, the gap in r²SCAN with a U missed measured ones by 0.5 eV on average, and was about as often too wide as too narrow.", "The nearest spins form triangles, whose three spins can't all be opposed. So a non-collinear order, which this search leaves out, may be lower."], "caution": "Some of these results are doubtful; see the notes after them.", "structure": {"cell": {"a": 5.119, "c": 6.54}, "sites": [["Bi", "1a", 0, 0, 0], ["Co", "1b", 0, 0, 0.5], ["P", "2d", "1/3", "2/3", 0.23], ["O", "2d", "1/3", "2/3", 0.9971], ["O", "6i", 0.1687, 0.8313, 0.3046]], "relaxed_in": "r²SCAN+U (U = 2.3 eV on Co)", "starting_structure": "a calculated one from the Alexandria database"}, "values": {"magnetic_order": "antiferromagnetic", "kind_of_order_is_decided_in_this_method": false, "net_moment_μB_per_formula_unit": 0.0, "site_moments_μB": {"Co": [3.09, -3.09], "O2": [0.08, -0.08]}, "with_spin_orbit": {"sizes_of_spin_moments_μB": {"Co": 3.09}}, "without_it_on_the_same_k_points": {"sizes_of_spin_moments_μB": {"Co": 3.09}}, "list_of_orders": [{"order": "the ground state's order (spins opposed in 2/3 of the Co–Co pairs at 5.12 Å and none at 6.54 Å)", "energy_meV_per_magnetic_atom": -5.4}, {"order": "spins opposed in 2/3 of the Co–Co pairs at 5.12 Å and all at 6.54 Å", "energy_meV_per_magnetic_atom": -5.2}, {"order": "spins opposed in none of the Co–Co pairs at 5.12 Å and all at 6.54 Å", "energy_meV_per_magnetic_atom": -0.5}, {"order": "parallel spins", "energy_meV_per_magnetic_atom": 0}]}, "ground_state": {"method": "r²SCAN+U", "program": "dft", "energy_above_hull_meV_per_atom": 103}, "notes_on_the_results": {"notes": ["By their coarse meshes of k-points, the list's energies can be several meV off.", "Spins are opposed in 2/3 of the Co–Co pairs at 5.12 Å and in none at 6.54 Å. The spins form alternating (100) layers, 4.4 Å apart.", "This is the lowest state found from five collinear starts. The list's distances and energies, per Co, are from rougher runs with fewer k-points, on the structure relaxed from parallel spins. With the full k-points, and relaxed only where that promised a gain, this state lies 5.4 meV per Co below parallel spins. Relaxing this order promised next to no gain, so its structure is the one to which the parallel start relaxed. The list leaves out the state without moments, which lies at +561.", "The electrons with a U may settle in several states, and this is the lowest that a search found in this cell."]}}